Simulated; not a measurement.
{"formula": "Cs2VI4Br2", "space_group": "P-1", "property": "refractive index and optical absorption", "method": {"name": "r²SCAN+U+rVV10 by independent particles, moved to HSE06's gap, without excitons, local fields, phonons or spin–orbit coupling", "program": "dft", "known_error": "In our test on PbTe, whose gap spin–orbit coupling nearly closes, this method falsely made it a solar cell of 28% efficiency."}, "notes": ["Spin–orbit coupling, which is left out, may change the gap and this spectrum.", "HSE06 can hold up moments and open a false gap in a compound that is really a metal, as many with one d electron or a mixed valence are.", "The onsets share the error of HSE06's gap. In our tests on 44 magnetic insulators of 3d metals, HSE06 missed the measured gap, mostly an edge of absorption, by 0.7 eV on average, and was usually too wide.", "Coordinates of k are in the reciprocal axes of the conventional cell.", "The remaining notes are on the crystal's structure and ground state.", "The crystal's structure is within 0.1 Å of space group C2/m.", "The ground state's two gaps alone don't show whether spin–orbit coupling has inverted the bands.", "In our tests on five chlorides and bromides, the gap in r²SCAN with a U was up to 1.5 eV too narrow.", "With spin–orbit coupling a gap in r²SCAN+U+rVV10 is usually too narrow, unless the bands are inverted, so it needn't be nearer the real one than the gap without.", "r²SCAN+U+rVV10 can choose the wrong magnetic order, or give one to a crystal that really has none.", "A U can give moments to a compound with one d electron that really has none, as it does the metal SrVO₃, and VO₂, whose ions really pair.", "With a U, an order of the d orbitals can distort a crystal far more than it really does."], "caution": "Some of these results are doubtful; see the notes after them.", "structure": {"cell": {"a": 6.573, "b": 7.778, "c": 7.786, "alpha": 61.94, "beta": 82.18, "gamma": 81.99}, "sites": [["Cs", "2i", 0.226, 0.6516, 0.6475], ["V", "1a", 0, 0, 0], ["I", "2i", 0.2535, 0.1421, 0.6558], ["I", "2i", 0.2525, 0.6525, 0.1409], ["Br", "2i", 0.2083, 0.1309, 0.1366]], "relaxed_in": "r²SCAN+U+rVV10 (U = 1 eV on V)", "starting_structure": "a calculated one from the Alexandria database"}, "values": {"refractive_index_at_long_wavelengths": 2.38, "electronic_permittivity": 5.68, "refractive_index_at_589_nm": 1.94, "refractive_index_at_589_nm_by_polarisation": {"at 31° from a": 1.79, "at 40° from b": 1.98, "at 38° from c": 2.06}, "birefringence_at_long_wavelengths": 0.264, "birefringence_at_589_nm": 0.276, "abbe_number": null, "onset_of_direct_absorption_at_1_per_μm_eV": 1.14, "onset_above_band_gap_eV": 0.1, "onset_of_direct_absorption_at_10_per_μm_eV": 1.38, "direct_absorption_at_589_nm_per_μm": 7.8, "efficiency_of_an_ideal_solar_cell_0.5_μm_thick_by_direct_absorption_percent": 29.2}, "ground_state": {"method": "r²SCAN+U+rVV10", "program": "dft", "energy_above_hull_meV_per_atom": 97, "magnetic_order": "ferromagnetic", "kind_of_order_is_decided_in_this_method": false}, "notes_on_the_results": {"notes": ["Spin–orbit coupling takes much of r²SCAN+U+rVV10's gap, so this spectrum, which lacks it, may be far from the real one.", "Every transition is moved up by 0.78 eV, which makes the least direct gap 1.11 eV, as in HSE06. The band gap in HSE06 is 1.04 eV, and without a phonon or the flip of a spin nothing is absorbed between the two.", "The transition across r²SCAN+U+rVV10's least direct gap, at the zone-boundary point k = (0.5, 0, 0), is forbidden or nearly so: its Kane energy 2|p|²/m is under 0.01 eV. No transition at that point up to 3.0 eV higher has a mean Kane energy of 1 eV.", "Some polarisation reaches 1 per μm at 1.11 eV, and at 1.26 eV all of them do, a spread of 0.15 eV. The first polarisation lies at 15° from a and the last at 28° from c, 82° apart.", "Up to 8 eV, the mean ε₂, smoothed by 0.1 eV, has peaks of 4.8 at 1.5 eV, 3.6 at 3.8 eV and 2.0 at 5.5 eV.", "Light of 589 nm lies above the direct gap, so the index there is the real part of a complex one, which we haven't tested and which can change fast with the wavelength. The mean index rises by 0.4751 from 656 to 486 nm, for an Abbe number of 2.0, which doesn't count, since the crystal absorbs at or near those wavelengths.", "Sunlight (AM1.5G) offers 46.1 mA/cm² above the band gap of 1.04 eV, of which a film 500 nm thick on a mirror, with no reflection at its front, absorbs 42.4 by direct transitions. With only the radiative loss of a perfect absorber with that gap, a film's efficiency would be 29.2%. That is as uncertain as the absorption near the edge.", "The shift exceeds the gap that it corrects, so the strength of the absorption near the edge is uncertain. Where that absorption is strong, the index is uncertain too, even at long wavelengths. In a magnet one shift for all transitions is crude, and those within an ion's own shell, which colour many such crystals, are missing. If p, d or f levels of I form a band edge, spin–orbit coupling mixes them, which can brighten a weak or forbidden transition, though not one that parity forbids, and can shrink the spread between polarisations.", "The remaining notes are on the crystal's structure and ground state.", "The crystal's relaxation began in space group C2/m with 9 atoms in the primitive cell, and didn't keep that symmetry.", "The magnetic order is undecided, since the lowest states are too close to rank with confidence."]}, "run_times": {"this_property": ["HSE06 single point with band energies (9 atoms, 24 k-points, bands at 6 k-points, spin-polarised): 65 s on 16 vCPUs (AMD EPYC).", "r²SCAN+U+rVV10 single point with independent-particle optics (9 atoms, 120 k-points, 60-point k-mesh for the optics, 121 bands, k·p interpolation between the k-points, spin-polarised): 97 s on 16 vCPUs (Intel Xeon).", "r²SCAN+U+rVV10 single point with independent-particle optics (9 atoms, 120 k-points, 1 k-point for the optics, 18 empty bands, spin-polarised): 2.0 min on 16 vCPUs (Intel Xeon).", "Together these used 75 vCPU-minutes."]}}